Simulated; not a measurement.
{"formula": "CrSbS3", "space_group": "Pnma", "property": "orbital make-up of the electronic states", "method": {"name": "r²SCAN+rVV10, with Löwdin's projections of the states", "program": "our DFT code", "known_error": "In our tests on 61 crystals, our DFT code and VASP agreed within 0.05 eV on a centre and 1 point on a share nine times in ten, but another choice of orbitals often changes a share by 10 to 60% of itself, and typically moves a centre by 0.1 eV, or by 0.3 for an early metal's d and 0.7 for a metal's p."}, "notes": ["Our DFT code projects the states on free atoms' orbitals, made orthogonal by Löwdin's method, and our own script averages over energy, so counts and shares are approximate.", "A shell's centre is the mean energy of the middle 80% of its filled states, over all its element's atoms, and its marks are the means around their 10% and 90% points. Its count includes its share of the bonds, so a formally empty shell has one too.", "Energies are from the valence-band top, and states are counted down to −17 eV. A shell may have gaps between its marks, so its centre is a mean and needn't be a level. Weight in a distant band can pull a mark far out, and the centre too.", "The shares of the highest filled and the lowest empty state are means over any states that are degenerate with them. Those within 0.3 eV can differ, since a flatter band nearby can outweigh that state.", "The rest of the states lies in shells that aren't named, such as most elements' outer s, or in no orbital, as between the atoms. Most metals' empty p shells aren't projected on, so their neighbours' counts and shares take in part of that weight.", "These states are calculated without spin–orbit coupling, which would split Sb 5p.", "The remaining notes are on the crystal's structure and ground state.", "Without a U, the gap in r²SCAN+rVV10 of a compound with moments on an open d shell can be several times too narrow.", "r²SCAN+rVV10 can choose the wrong magnetic order, or give one to a crystal that really has none."], "structure": {"cell": {"a": 8.773, "b": 3.632, "c": 12.758}, "sites": [["Cr", "4c", 0.157, 0.25, 0.0451], ["Sb", "4c", 0.0262, 0.25, 0.6623], ["S", "4c", 0.1719, 0.25, 0.4884], ["S", "4c", 0.2881, 0.25, 0.2122], ["S", "4c", 0.4996, 0.25, 0.606]], "relaxed_in": "r²SCAN+rVV10", "starting_structure": "a calculated one from the Materials Project"}, "values": {"filled_shells": {"Cr 3d": {"electrons_per_atom": 4.7, "centre_eV": -2.22, "lower_mark_eV": -5.4, "upper_mark_eV": -0.8}, "Sb 5s": {"electrons_per_atom": 1.8, "centre_eV": -8.58, "lower_mark_eV": -14.2, "upper_mark_eV": -2.0}, "Sb 5p": {"electrons_per_atom": 2.4, "centre_eV": null, "lower_mark_eV": null, "upper_mark_eV": -1.6}, "S 3p": {"electrons_per_atom": 4.6, "centre_eV": -3.16, "lower_mark_eV": -5.8, "upper_mark_eV": -1.1}}, "shares_within_0.3_eV_of_the_valence_band_top_percent": {"S 3p": 57, "Cr 3d": 28, "Sb 5s": 6, "Sb 5p": 6, "the rest": 3}, "shares_within_0.3_eV_of_the_conduction_band_bottom_percent": {"Sb 5p": 31, "Cr 3d": 30, "S 3p": 25, "Sb 5s": 1, "the rest": 14}, "shares_of_the_highest_filled_state_percent": {"S 3p": 60, "Cr 3d": 20, "Sb 5s": 11, "Sb 5p": 6, "the rest": 3}, "shares_of_the_lowest_empty_state_percent": {"Sb 5p": 31, "Cr 3d": 31, "S 3p": 23, "the rest": 14}, "other_spins_edge_below_the_valence_band_top_eV": 0.42, "other_spins_edge_above_the_conduction_band_bottom_eV": 0.05, "top_and_bottom_have_opposite_spins": false}, "ground_state": {"method": "r²SCAN+rVV10", "program": "our DFT code", "energy_above_hull_meV_per_atom": 0, "magnetic_order": "ferromagnetic"}, "notes_on_the_results": {"notes": ["Part of Sb 5p lies far down, among the s bands, which pull its lower mark down to −13.0 eV, and can pull its centre too, which comes out at −4.96 eV, so neither is given as a value."]}, "run_times": {"this_property": ["Our DFT code, r²SCAN+rVV10 single point with density of states (20 atoms, 63 k-points, 525-point k-mesh for the density of states, spin-polarised): 43 s on 16 vCPUs (AMD EPYC)."]}}